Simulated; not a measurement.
{"formula": "AgTaO2(SeO3)", "space_group": "Pbcm", "property": "electronic permittivity and Born charges", "method": {"name": "HSE06 perturbation theory, with the ions held, on the structure from r²SCAN", "program": "dft", "known_error": "In our tests of HSE06 on 19 crystals without moments, the electronic permittivity was typically 2% from the measured one, and at worst 35% too low."}, "notes": ["The indices and the reflectance, at normal incidence, hold well below the gap and above the vibrations, and the polarisability is by Clausius and Mossotti's relation. A single permittivity is a mean over directions, and the single index and the reflectance follow from the mean electronic permittivity. The principal indices are listed lowest first, and the birefringence is their spread.", "Tensors have x along a and y in the plane of a and b, and a Born tensor is that of the atom at its site's listed position, with a row for each direction of the field. An element's sites are numbered in the structure's order.", "The values leave out spin–orbit coupling.", "The remaining notes are on the crystal's structure and ground state.", "r²SCAN puts Cu's and Ag's filled d levels too high, so such a compound's gap is typically 0.8 to 1.5 eV too narrow, and can close."], "caution": "Some of these results are doubtful; see the notes after them.", "structure": {"cell": {"a": 3.862, "b": 21.504, "c": 5.514}, "sites": [["Ag", "4d", 0.0365, 0.0247, 0.25], ["Ta", "4d", 0.0854, 0.1891, 0.25], ["Se", "4d", 0.3907, 0.3883, 0.25], ["O", "4c", 0.1088, 0.25, 0], ["O", "4d", 0.4546, 0.4651, 0.25], ["O", "4d", 0.3981, 0.6776, 0.25], ["O", "8e", 0.0983, 0.1165, 0.5103]], "relaxed_in": "r²SCAN", "starting_structure": "a guess, made by putting other elements into another crystal's structure, and relaxing or resizing it with learned potentials"}, "values": {"electronic_permittivity": 4.02, "refractive_index": 2.01, "principal_refractive_indices": [1.962, 2.007, 2.048], "birefringence": 0.087, "reflectance_below_the_gap": 0.112, "electronic_polarisability_Å3_per_formula_unit": 13.7, "electronic_permittivity_tensor": [[4.03, 0, 0], [0, 3.85, 0], [0, 0, 4.2]], "born_charges_e": [{"site": "Ag", "mean": 1.34, "tensor": [[1.33, 0.08, 0], [0.1, 1.59, 0], [0, 0, 1.12]]}, {"site": "Ta", "mean": 7.78, "tensor": [[8.36, -0.13, 0], [0.44, 6.95, 0], [0, 0, 8.03]]}, {"site": "Se", "mean": 2.88, "tensor": [[2.44, 0.5, 0], [0.97, 2.55, 0], [0, 0, 3.66]]}, {"site": "O1", "mean": -2.98, "tensor": [[-1.14, 0, 0], [0, -3.4, 2.2], [0, 2.97, -4.41]]}, {"site": "O2", "mean": -1.54, "tensor": [[-1.35, -0.59, 0], [-0.07, -2.38, 0], [0, 0, -0.91]]}, {"site": "O3", "mean": -3.1, "tensor": [[-6.54, 0.11, 0], [0.22, -1.31, 0], [0, 0, -1.44]]}, {"site": "O4", "mean": -2.2, "tensor": [[-1.55, 0.03, -0.48], [0.39, -2.0, 1.06], [-1.0, 0.74, -3.03]]}]}, "ground_state": {"method": "r²SCAN", "program": "dft", "energy_above_hull_meV_per_atom": 0, "magnetic_order": "none"}, "notes_on_the_results": {"notes": ["The structure's stability wasn't tested in HSE06. In r²SCAN a vibration at Γ is imaginary, at 27i cm⁻¹."]}, "run_times": {"this_property": ["HSE06 single point (32 atoms, 18 k-points): 49 s on 16 vCPUs (Intel Xeon).", "HSE06 DFPT permittivity and Born charges with their ground state (32 atoms, 18 k-points, further k-points of its own for the field's response): 5.2 min on 32 vCPUs (Intel Xeon).", "Together these used 3.0 vCPU-hours."]}}